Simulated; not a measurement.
{"property": "core-level binding energies and their shifts (XPS)", "surface": "amorphous SiO₂ with 4.1 Si–CH₃ per nm²", "species": "O (oxygen atom), after a reaction on the surface. It has become CH3O (with CH3 from the slab, bonded to the surface's Si). Within the slab 1 Si–C bond opened.", "structure_from": "r²SCAN+rVV10 in our DFT code relaxed it, after a search with a learned potential. That search was for the whole adsorbate and met this product on the way, so other products may lie lower, and the barrier to it wasn't calculated. In that functional it lies at -5.38 eV from the clean slab and the free adsorbate.", "series": ["Core levels of the products of the adsorption of single atoms on amorphous SiO₂ with 4.1 Si–CH₃ per nm², changing the element", "Core levels of the products of the adsorption of OHx on amorphous SiO₂ with 4.1 Si–CH₃ per nm², changing the number of H", "Core levels of the products of the adsorption of O on the metals, nitrides and oxides that meet in selective deposition, changing the surface", "Core levels of the products of the adsorption of O on amorphous SiO₂, changing how the surface is ended"], "slab": "The slab was cut from a glass that the learned potential PET-MAD-S 1.6 quenched from the melt, and that r²SCAN+rVV10 relaxed to zero stress. Its lower part is held, and the cut bonds there are capped with H or OH. That potential chose which silanols to condense, and annealed the top, and r²SCAN+rVV10 then chose among several forms. CH₃ took the place of every silanol's OH, and one Si bears two. Here its cell has 55 O, 29 Si, 24 H and 6 C in all, on 1.45 nm², which makes 0.69 of the added species per nm². This is one patch of 1.5 nm² of one glass, whose sites differ from each other and from other patches'. It has strained small rings, and hollows about 5 Å deep. Its CH₃ are crowded, so taking one off can also release strain.", "definition": "A binding energy is the energy that takes one electron out of that atom's core shell, with the other electrons relaxed and the nuclei held, as in the main line of an X-ray photoelectron spectrum (XPS). It counts from the clean face's vacuum level, with the substrate's own lines held where they are on the clean face, as spectra are aligned in practice. A measured spectrum counts from the sample's Fermi level, and so lies several eV lower, so it's the distances between the lines here, the substrate's included, that compare with one. A shift is this line less the other, so that a positive one is a higher binding energy. Its initial-state part is the change in the depth of the shell's Kohn–Sham level without a hole, and its final-state part is the rest, which is negative where the hole is better screened. Satellites, multiplets and vibrations are left out.", "method": "Plane-wave PAW DFT in VASP 6.6.1, in r²SCAN, HSE06 and PBEsol, all on that one structure, with a cutoff of 450 eV, real-space projectors, Gaussian smearing of 0.05 eV, the Γ point, and the Coulomb kernel cut off across the vacuum. The PAW files are O, Si_GW, H and C. Each energy is the difference of two self-consistent total energies, with and without the hole (ΔSCF). The hole is spherical and has no spin, and the rest of the core is frozen. The runs have no spin. The electron leaves the slab. Our own classical correction turns the thin slab, with a hole in every cell, into a thick solid with one hole. It treats the hole as a charge in a layered dielectric (after Komsa and Pasquarello, Phys. Rev. Lett. 110, 095505, 2013), whose permittivity is the slab's own answer to a field in r²SCAN. With a hole the bands' fillings are held, with few or no empty bands, so VASP's warnings of too few bands and of their order are expected. The energy is minimised until a step gains under 3 meV, or for at most 16 steps (twice, if those still gain over 30), in PBEsol from the ground state's orbitals, and then in each other functional from the last one's. That aims at the state which grows out of the ground state, though where the hole pulls an empty level down, electrons can drift into it. Charges are Bader's, from critic2, and count the hole's own. They're only a rough guide to a shift, since a hole makes its atom's basin swell, and the border between two atoms of one element moves easily. So a species' gain of Bader electrons overstates what the hole draws from the slab, most of all where its atom is bonded to the surface. A bond here is a distance within about 0.4 Å of the sum of two covalent radii.", "scale": "The calculation gives only differences, so each functional is made to match one measured line of each element, which no shift depends on: O 1s at 539.9 eV in H2O gas (as given by Ozaki et al., 2016); Si 2p3/2 at 107.1 eV in SiH4 gas (our estimate from the 107.3 eV that Ozaki et al., 2016 give for Si 2p, which we take for the doublet's centre); C 1s at 290.84 eV in CH4 gas (as given by Wang and Chong, 2025).", "known_errors": "Our lab check was on OH, water and small molecules on oxides, half of them on TiO₂. r²SCAN missed 14 measured shifts between two lines of one element in one sample by 0.30 eV on average, or 11% of their mean size (HSE06 by 0.31 eV and PBEsol by 0.29 eV), and by 1.1 at most, and had the right sign in 14 of the 14 of 0.2 eV or more. It missed 4 distances between lines of unlike elements by 0.34 eV on average, or 0.16% (HSE06 by 0.26 eV and PBEsol by 0.53 eV), and by 0.5 at most. That met our own marks. It had no case like this one, with such a species on this sort of substrate, so these values' errors may be larger. On the molecules by which we chose the PAW files, r²SCAN's shifts differed on average from those of all-electron PySCF, whose whole core relaxes, by 0.03 eV for O (2%; 8 molecules; 0.05 eV in the final-state part alone), 0.18 eV for Si (7%; 6 molecules; 0.11 eV in the final-state part alone) and 0.05 eV for C (1%; 10 molecules; 0.03 eV in the final-state part alone). In tests on a few insulators and semiconductors, a line moved by 0.03 eV on average and 0.16 at most with the holes twice as far apart, at the same coverage (21 holes, in PBEsol); by 0.03 eV on average and 0.10 at most with a thicker slab (9 holes, in PBEsol); by 0.01 eV on average and 0.08 at most with a finer k-mesh (15 holes, in PBEsol); by 0.03 eV on average and 0.13 at most with a cutoff of 600 eV and exact projectors (9 holes, in r²SCAN). Between our thin slabs of one compound, the distance of the substrate's own lines from each other varies by up to about 0.4 eV (0.7 in SrTiO₃). No shift of a surface species from a free molecule was checked against measurements, and such a one also has the error of the face's vacuum level. The lines are for this coverage, and include the field of the species in the other cells. In three PBEsol tests outside metals, a quarter of the coverage moved a line by 0.14 to 0.37 eV, or 14 to 27% of the species' change to the vacuum level. A line also depends on its structure: bonds 0.02 Å shorter moved one molecule's Hf 4f by 0.22 eV.", "substrate": {"about": "Its own lines are of a hole on one atom near the clean slab's middle, which is only 5 Å under its outermost atoms, moved by their initial-state shifts to the mean of that element's atoms there.", "binding_energy_eV": {"Si 2p3/2": {"r²SCAN": 108.09, "HSE06": 108.1, "PBEsol": 107.83}, "O 1s": {"r²SCAN": 537.34, "HSE06": 537.28, "PBEsol": 537.31}}, "standard_deviation_of_those_atoms'_levels_in_r²SCAN_eV": {"Si": 0.22, "O": 0.18}, "electronic_permittivity_in_the_slab's_middle_in_r²SCAN": 2.3, "change_of_the_vacuum_level_from_the_clean_face's_in_r²SCAN_eV": 0.16}, "lines": [{"line": "O 1s", "atom": "O1", "which_is": "O, bonded to C and Si of the surface", "atoms_like_it_with_itself": 1, "bond_lengths_ang": {"surface C": [1.42], "surface Si": [1.62]}, "height_over_the_clean_face's_outermost_heavy_atom_ang": -0.8, "binding_energy_eV": {"r²SCAN": 537.27, "HSE06": 537.23, "PBEsol": 537.32}, "shifts": [{"from": "the substrate's own line", "eV": {"r²SCAN": -0.07, "HSE06": -0.05, "PBEsol": 0.02}, "initial-state_part_in_r²SCAN_eV": -0.29, "final-state_part_in_r²SCAN_eV": 0.22}, {"from": "free H2O's O bonded to 2 H", "eV": {"r²SCAN": -2.63, "HSE06": -2.67, "PBEsol": -2.58}, "initial-state_part_in_r²SCAN_eV": -0.21, "final-state_part_in_r²SCAN_eV": -2.42}], "in_r²SCAN": {"bader_charge_without_and_with_the_hole_e": [-1.39, -0.77], "species'_gain_of_bader_electrons_with_the_hole": 0.38, "correction_for_the_hole's_images_already_included_eV": 2.24}}, {"line": "Si 2p3/2", "atom": "Si2", "which_is": "surface Si bonded to 2 O and C, and to O of the species", "atoms_like_it_with_itself": 1, "bond_lengths_ang": {"O": [1.63, 1.64], "C": [1.84], "species O": [1.62]}, "height_over_the_clean_face's_outermost_heavy_atom_ang": -1.8, "binding_energy_eV": {"r²SCAN": 107.09, "HSE06": 107.11, "PBEsol": 106.92}, "shifts": [{"from": "the substrate's own line", "eV": {"r²SCAN": -1.0, "HSE06": -0.99, "PBEsol": -0.91}, "initial-state_part_in_r²SCAN_eV": -0.95, "final-state_part_in_r²SCAN_eV": -0.05}], "in_r²SCAN": {"bader_charge_without_and_with_the_hole_e": [3.12, 3.01], "correction_for_the_hole's_images_already_included_eV": 2.18}}, {"line": "C 1s", "atom": "C3", "which_is": "surface C bonded to 3 H, and to O of the species", "atoms_like_it_with_itself": 1, "bond_lengths_ang": {"H": [1.09, 1.09, 1.09], "species O": [1.42]}, "height_over_the_clean_face's_outermost_heavy_atom_ang": -1.2, "binding_energy_eV": {"r²SCAN": 291.45, "HSE06": 291.46, "PBEsol": 291.34}, "in_r²SCAN": {"bader_charge_without_and_with_the_hole_e": [0.45, -0.55], "correction_for_the_hole's_images_already_included_eV": 2.24}}], "agreement_of_the_functionals": {"shifts_whose_sign_they_agree_on": 2, "shifts_whose_sign_they_disagree_on": 0, "other_shifts_within_0.1_eV_of_zero_in_one_or_more": 1, "their_mean_span": "0.09 eV, or 7% of the shifts' mean size"}, "clean_face's_top_atoms'_binding_energies_in_r²SCAN_eV": ["C bonded to 3 H and Si, 0.7 Å deep: 289.31", "Si bonded to 3 O and C, 1.6 Å deep: 107.43", "O bonded to 2 Si, 1.6 Å deep: 537.11", "Si bonded to 2 O and 2 C, 1.8 Å deep: 106.66", "Si bonded to 4 O, 2.1 Å deep: 108.08"], "structure": {"about": "In Å, with z along the outward normal. The atoms with lines are numbered, and the rest of the species and the slab's nearest atoms follow.", "cell_ang": [[12.048, 0.0, 0.0], [-0.184, 12.041, 0.0], [0.0, 0.0, 22.0]], "atoms": ["O1 0.00 0.00 0.00", "Si2 1.25 -0.26 -1.00", "C3 -1.38 -0.15 -0.32", "H -1.54 -0.83 -1.16", "H -1.89 -0.55 0.56", "H -1.81 0.82 -0.56", "O 0.71 -0.13 -2.54", "O 2.39 0.85 -0.62", "C 2.10 -1.87 -0.84", "H 3.05 -1.84 -1.37", "H 1.54 -2.64 -1.33", "H 0.12 -2.30 0.81", "H 2.29 -2.16 0.20", "Si 3.99 0.53 -0.59", "H -0.28 2.92 -0.74", "Si 0.36 0.98 -3.65", "O 4.38 0.08 -2.15", "H -1.35 -3.26 0.98", "C -0.27 -3.31 0.81", "O -0.92 1.85 -3.10"]}, "run_times": ["the ground state of a slab in VASP, in PBEsol and then r²SCAN and then HSE06, with its answer to a field (114 atoms): 746 s on 16 vCPUs (AMD EPYC).", "a core hole of a slab in VASP, in PBEsol and then r²SCAN and then HSE06, 3 runs (114 atoms): 463 to 689 s each on 16 vCPUs (AMD EPYC)."]}